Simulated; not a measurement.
{"formula": "TlMn2Se4", "space_group": "P2/m", "property": "band gap", "method": {"name": "HSE06, without phonons or spin–orbit coupling", "program": "dft", "known_error": "In our tests HSE06 and r²SCAN disagreed on which magnets are half-metals, as on Co₂MnSi and Co₂FeSi, and we have no test of one spin's gap against measurement."}, "notes": ["HSE06 exaggerates a metal's splitting of the spins, and can make a half-metal of one that really has no such gap, or no moments.", "The calculation keeps the crystal's symmetry, so it could miss a gap that needs orbitals or charges to order, or atoms to pair.", "The remaining notes are on the crystal's structure and ground state.", "Without a U, r²SCAN+rVV10 can turn an insulating sulfide or selenide with moments into a metal, as r²SCAN did GaV₄S₈ in our tests, though most such metals had no gap in HSE06 either.", "r²SCAN+rVV10 can give a metal moments that are too large, or that the real one lacks, and can choose the wrong order."], "values": {"band_gap_eV": 0.0, "gap_of_one_spin_eV": 1.44}, "structure": {"cell": {"a": 6.271, "b": 3.653, "c": 7.691, "beta": 90.49}, "sites": [["Tl", "1a", 0, 0, 0], ["Mn", "1c", 0, 0, 0.5], ["Mn", "1h", 0.5, 0.5, 0.5], ["Se", "2m", 0.3325, 0, 0.3182], ["Se", "2n", 0.1691, 0.5, 0.6855]], "relaxed_in": "r²SCAN+rVV10", "starting_structure": "a calculated one from the Alexandria database"}, "ground_state": {"method": "r²SCAN+rVV10", "program": "dft", "energy_above_hull_meV_per_atom": 29, "band_gap_eV": 0.0, "band_gap_with_spin_orbit_eV": 0.0, "magnetic_order": "ferromagnetic"}, "notes_on_the_results": {"notes": ["It is a half-metal in HSE06: the minority spin has a gap of 1.44 eV, with the Fermi level about 0.4 eV above the gap's lower edge.", "In r²SCAN+rVV10 it is a half-metal too."]}, "run_times": {"this_property": ["HSE06 single point with band energies, 2 runs (7 atoms, 96 k-points, bands at 12 k-points, spin-polarised): 6.7 to 7.3 min each on 16 vCPUs (AMD EPYC).", "PBEsol+U single point, 2 runs (7 atoms, 18 k-points, spin-polarised): 7 to 11 s each on 4 vCPUs.", "PBEsol+U search for the lowest filling of the orbitals (7 atoms, 18 k-points, spin-polarised, light settings): 9 s on 4 vCPUs (Intel Xeon 6975P-C).", "Together these used 3.8 vCPU-hours."]}}